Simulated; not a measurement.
{"formula": "CuAlSnSe4", "space_group": "I-4", "property": "Seebeck coefficient against doping and temperature", "of": {"carriers": "holes"}, "method": {"name": "Boltzmann equation at a constant relaxation time, on r²SCAN's bands with spin–orbit coupling and without rVV10", "program": "The DFT code and BoltzTraP2 26.3.1", "known_error": "In our tests on 18 doped crystals with gaps under 1 eV in r²SCAN, it missed 76 measured coefficients by 24 μV/K in the median, and nine in ten by under 100."}, "notes": ["BoltzTraP2 interpolated the bands from 242 k-points that symmetry leaves distinct, and misses further points near the edges by about 1 meV.", "Each mass is that of one parabolic band with as many holes and the same conductivity or Seebeck coefficient. Those are of the holes alone, and count the undoped crystal's own among them.", "The values without an axis are for grains of all orientations side by side.", "While one sign of carrier conducts, the coefficient depends on how the relaxation time changes with energy, and not on its length. The second set of values has scattering in proportion to the density of states, which in doped crystals missed measurements by more, nearly always falling short, and sometimes had the wrong sign.", "Doping only moves the Fermi level in the static crystal's bands, which is crude at 10²¹ per cm³. Phonon drag and polarons are left out, and whether the crystal can be so doped or so heated isn't calculated.", "The remaining notes are on the crystal's structure and ground state.", "r²SCAN+rVV10 puts Cu's and Ag's filled d levels too high, so such a compound's gap is typically 0.6 to 1.1 eV too narrow, and can close."], "caution": "Some of these results are doubtful; see the notes after them.", "structure": {"cell": {"a": 5.561, "c": 11.12}, "sites": [["Cu", "2a", 0, 0, 0], ["Al", "2b", 0, 0, 0.5], ["Sn", "2c", 0, 0.5, 0.25], ["Se", "8g", 0.2257, 0.2719, 0.6244]], "relaxed_in": "r²SCAN+rVV10", "starting_structure": "a calculated one from the Materials Project"}, "values": {"net_doping_per_cm3": [1e+18, 1e+19, 1e+20, 1e+21], "seebeck_coefficient_microvolt_per_K": {"300 K": [545, 354, 194, 89], "600 K": [701, 504, 314, 154], "900 K": [308, 566, 379, 196]}, "seebeck_coefficient_with_scattering_by_density_of_states_microvolt_per_K": {"300 K": [408, 219, 84, 22], "600 K": [554, 365, 184, 57], "900 K": [-466, 323, 259, 99]}, "seebeck_coefficient_by_axis_microvolt_per_K": {"a": {"300 K": [560, 366, 198, 90], "600 K": [705, 508, 317, 157], "900 K": [238, 569, 383, 200]}, "c": {"300 K": [523, 334, 188, 87], "600 K": [694, 497, 308, 150], "900 K": [471, 562, 371, 188]}}, "conductivity_over_relaxation_time_1e18_per_ohm_m_s": {"300 K": [0.027, 0.27, 2.4, 20], "600 K": [0.021, 0.21, 2.1, 18], "900 K": [0.027, 0.17, 1.6, 15]}, "conductivity_over_relaxation_time_by_axis_1e18_per_ohm_m_s": {"a": {"300 K": [0.025, 0.24, 2.4, 20], "600 K": [0.02, 0.2, 2.0, 17], "900 K": [0.028, 0.16, 1.6, 15]}, "c": {"300 K": [0.033, 0.31, 2.6, 22], "600 K": [0.023, 0.23, 2.2, 18], "900 K": [0.024, 0.17, 1.7, 15]}}, "undoped_seebeck_coefficient_microvolt_per_K": {"600 K": -501, "900 K": -332}, "undoped_seebeck_coefficient_with_scattering_by_density_of_states_microvolt_per_K": {"600 K": -732, "900 K": -478}, "undoped_seebeck_coefficient_by_axis_microvolt_per_K": {"a": {"600 K": -556, "900 K": -390}, "c": {"600 K": -336, "900 K": -135}}, "undoped_conductivity_over_relaxation_time_1e18_per_ohm_m_s": {"600 K": 0.00082, "900 K": 0.03}, "undoped_conductivity_over_relaxation_time_by_axis_1e18_per_ohm_m_s": {"a": {"600 K": 0.00092, "900 K": 0.035}, "c": {"600 K": 0.00062, "900 K": 0.021}}, "undoped_carriers_of_each_sign_per_cm3": {"600 K": 6900000000000000.0, "900 K": 3.8e+17}, "fermi_level_below_the_valence_band_top_eV": {"300 K": [-0.09, -0.02, 0.05, 0.17], "600 K": [-0.26, -0.14, -0.02, 0.14], "900 K": [-0.46, -0.29, -0.11, 0.09]}, "conductivity_mass_in_electron_masses": {"300 K": [1.0, 1.1, 1.2, 1.4], "600 K": [1.3, 1.3, 1.4, 1.6], "900 K": [1.7, 1.7, 1.7, 1.9]}, "seebeck_mass_in_electron_masses": {"300 K": [1.5, 1.6, 2.0, 3.1], "600 K": [2.5, 2.5, 2.6, 3.2], "900 K": [2.9, 2.9, 2.9, 3.1]}, "highest_power_factor_over_relaxation_time_1e10_W_per_m_K2_s": {"300 K": 16, "600 K": 42, "900 K": 56}, "doping_at_that_power_factor_per_cm3": {"300 K": 1e+21, "600 K": 1e+21, "900 K": 1e+21}, "seebeck_coefficient_at_that_power_factor_microvolt_per_K": {"300 K": 89, "600 K": 154, "900 K": 196}, "with_a_coefficient_of_at_least_100_microvolt_per_K": {"highest_power_factor_over_relaxation_time_1e10_W_per_m_K2_s": {"300 K": 15}, "doping_at_that_power_factor_per_cm3": {"300 K": 7e+20}, "seebeck_coefficient_at_that_power_factor_microvolt_per_K": {"300 K": 100}}, "gap_of_these_bands_eV": 0.89}, "ground_state": {"method": "r²SCAN+rVV10", "program": "dft", "energy_above_hull_meV_per_atom": 11, "magnetic_order": "none"}, "notes_on_the_results": {"notes": ["The undoped crystal's own electrons and holes change the coefficient by 10 μV/K or more up to 10¹⁸ per cm³ at 900 K, and the second set's often at heavier doping and lower temperature too. Those values hang on the gap, and on giving electrons and holes the same relaxation time. r²SCAN usually makes a gap too narrow. HSE06 gives these bands a gap of 1.52 eV.", "The bands have a gap of 0.89 eV, against a gap of 0.93 eV without spin–orbit coupling.", "Within 0.3 eV of their top, the valence bands have maxima at Γ (one valley), at Γ (one valley, 0.07 eV lower) and at Γ (one valley, 0.22 eV lower).", "The undoped values hang on the gap, and the coefficient above all on the assumption that electrons and holes have the same relaxation time. At 600 K they hold only for a perfect crystal, since a real one's defects can outnumber so few carriers. At 300 K the gap is too wide for the sums to give them.", "The highest power factor is sought among the dopings of 10¹⁷ to 10²¹ per cm³ that give the coefficient the carriers' own sign, and leave the Fermi level within 0.5 eV of the gap. At 300, 600 and 900 K it is still rising at one of those limits. At 300 K its coefficient is under 100 μV/K in size, so the carriers' own conduction of heat would leave a poor thermoelectric."]}, "run_times": {"this_property": ["r²SCAN single point, 2 runs (7 atoms): 9 s (4×4×4 k-mesh) and 14 s (245 k-points) on 4 vCPUs (AMD EPYC).", "r²SCAN single point with band energies, 2 runs (7 atoms, 128 k-points): 9 s (bands at 3 k-points) and 23 s (bands at 126 k-points) on 4 vCPUs (AMD EPYC).", "r²SCAN+SOC single point with band energies, 4 runs (7 atoms, 128 k-points): from 16 s (bands at 3 k-points) to 71 s (bands at 135 k-points) on 16 vCPUs (Intel Xeon), summing to 2.4 min.", "BoltzTraP2, band interpolation and Boltzmann transport (7 atoms, 12 bands, 242 irreducible k-points): 18 s on 4 vCPUs (AMD EPYC).", "BoltzTraP2, band interpolation and search for valleys (7 atoms, 12 bands, 242 irreducible k-points): 15 s on 4 vCPUs (AMD EPYC).", "Together these used 44 vCPU-minutes."]}}